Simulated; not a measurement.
{"formula": "Sc4VRu5", "space_group": "P4/mmm", "property": "Bader charges", "method": {"name": "r²SCAN, with Bader's analysis of the density", "program": "our DFT code", "known_error": "In our tests on over 100 crystals, our DFT code's and VASP's mean charges of an element differed by 0.01 e in the median, and by about 0.3 e at most, in perchlorates, where our DFT code's match a calculation with all the electrons."}, "notes": ["Sites are numbered by element in the order of the structure's list, and are given only where an element's atoms differ by 0.05 e or more.", "A Bader charge is not an oxidation state: in a salt it's usually smaller, and in an alloy it also counts how the atoms share the space.", "Our own script averages the atoms' charges, and gives any maximum of the density on a bond between two like atoms of a non-metal or metalloid to those atoms.", "Electrons between the atoms, as in an electride, count as an atom's unless the density has a maximum there."], "structure": {"cell": {"a": 3.13, "c": 15.971}, "sites": [["Sc", "2g", 0, 0, 0.1978], ["Sc", "2g", 0, 0, 0.3987], ["V", "1a", 0, 0, 0], ["Ru", "1d", 0.5, 0.5, 0.5], ["Ru", "2h", 0.5, 0.5, 0.0881], ["Ru", "2h", 0.5, 0.5, 0.2954]], "relaxed_in": "r²SCAN", "starting_structure": "a calculated one from the Alexandria database"}, "values": {"mean_charges_e": {"Sc": 1.48, "V": 1.14, "Ru": -1.41}, "charges_of_unlike_sites_e": {"Ru1": -1.49, "Ru2": -1.26, "Ru3": -1.51}, "mean_basin_volumes_Å3": {"Sc": 9.9, "V": 9.9, "Ru": 21.4}}, "ground_state": {"method": "r²SCAN", "program": "our DFT code", "energy_above_hull_meV_per_atom": 11, "magnetic_order": "none"}, "run_times": {"this_property": ["Our DFT code, r²SCAN single point with Bader charges (10 atoms, 576 k-points): 33 s on 4 vCPUs (AMD EPYC)."]}}